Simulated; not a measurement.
{"formula": "K3CoF6", "space_group": "C2/m", "property": "magnetic ground state among collinear orders", "method": {"name": "r²SCAN+U (U = 2.3 eV on Co)", "program": "dft", "known_error": "On oxides and halides with a U in our tests, it told rightly whether a magnet has a net moment or is an antiferromagnet in 158 of 184, missed measured ordered moments by 0.3 μB on average, and gave an order to 10 of 11 that really have none. Its competing phases and elements may have used one too. Put on one zero, their energies agreed within 0.13 meV per atom in nine of ten, but about one magnetic run in fifty ended in another state."}, "notes": ["The moments are spins alone, and a site's is that within a sphere whose radius is about 0.4 of its atom's shortest bond.", "A label such as F2 counts that element's sites, in the structure's order.", "In our tests on five chlorides and bromides, the gap in r²SCAN with a U was up to 1.5 eV too narrow. We have tested no fluoride, whose gap may be several eV too narrow.", "With a U, an order of the d orbitals can distort a crystal far more than it really does."], "caution": "Some of these results are doubtful; see the notes after them.", "values": {"magnetic_order": "antiferromagnetic", "kind_of_order_is_decided_in_this_method": true, "net_moment_μB_per_formula_unit": 0.0, "site_moments_μB": {"Co": [3.16, -3.16], "F2": [0.11, -0.11], "F1": [0.09, -0.09]}}, "structure": {"cell": {"a": 10.35, "b": 6.025, "c": 6.216, "beta": 122.82}, "sites": [["K", "2a", 0, 0, 0], ["K", "4i", 0.2415, 0, 0.7308], ["Co", "2d", 0, 0.5, 0.5], ["F", "4i", 0.2909, 0, 0.1975], ["F", "8j", 0.055, 0.2738, 0.349]], "relaxed_in": "r²SCAN+U (U = 2.3 eV on Co)", "starting_structure": "a calculated one from the Materials Cloud three-dimensional crystals database, as copied in the data set Massive Atomic Diversity"}, "ground_state": {"method": "r²SCAN+U", "program": "dft", "energy_above_hull_meV_per_atom": 6}, "notes_on_the_results": {"notes": ["The crystal's relaxation began in space group Fm-3m with 10 atoms in the primitive cell, and didn't keep that symmetry.", "The crystal lies 6 meV per atom above another structure of this formula, one built by analogy with a form of Na₃NiF₆, in space group P2_1/c.", "Spins are opposed in all of the Co–Co pairs at 5.99 Å and in none at 6.03 Å. With its spins parallel, the net moment is 4.00 μB per formula unit, which counts the spin outside the spheres too.", "This is the lowest state found from four collinear starts. With the two compared states relaxed and with the full k-points, this state lies 231 meV per Co below parallel spins.", "A start with parallel spins that is relaxed from this order's structure ends 0.2 meV per Co above it. So the larger difference holds a change of structure, and isn't only a coupling of the spins.", "The electrons with a U may settle in several states, and this is the lowest that a search found in this cell. The orbitals with a U have less symmetry than the starting structure, and the atoms were free to follow."]}}